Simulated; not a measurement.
{"formula": "Li2MgHfO4", "space_group": "I-4m2", "property": "orbital make-up of the electronic states", "method": {"name": "r²SCAN, with Löwdin's projections of the states", "program": "our DFT code", "known_error": "In our tests on 61 crystals, our DFT code and VASP agreed within 0.05 eV on a centre and 1 point on a share nine times in ten, but another choice of orbitals often changes a share by 10 to 60% of itself, and typically moves a centre by 0.1 eV, or by 0.3 for an early metal's d and 0.7 for a metal's p."}, "notes": ["Our DFT code projects the states on free atoms' orbitals, made orthogonal by Löwdin's method, and our own script averages over energy, so counts and shares are approximate.", "A shell's centre is the mean energy of the middle 80% of its filled states, over all its element's atoms, and its marks are the means around their 10% and 90% points. Its count includes its share of the bonds, so a formally empty shell has one too.", "What a shell has below the lowest energy that is counted, as in the 2s bands of N, O and F, is left out, so its count can be short.", "Energies are from the valence-band top, and states are counted down to −12 eV. A shell may have gaps between its marks, so its centre is a mean and needn't be a level. Weight in a distant band can pull a mark far out, and the centre too.", "The shares of the highest filled and the lowest empty state are means over any states that are degenerate with them. Those within 0.3 eV can differ, since a flatter band nearby can outweigh that state.", "The rest of the states lies in shells that aren't named, such as most elements' outer s, or in no orbital, as between the atoms. Most metals' empty p shells aren't projected on, so their neighbours' counts and shares take in part of that weight.", "These states are calculated without spin–orbit coupling, which would split Hf 5d.", "The remaining notes are on the crystal's structure and ground state.", "The gap in r²SCAN is typically 20 to 30% too narrow, by our tests."], "values": {"filled_shells": {"Hf 5d": {"electrons_per_atom": 1.8, "centre_eV": -3.42, "lower_mark_eV": -4.5, "upper_mark_eV": -1.8}, "O 2p": {"electrons_per_atom": 5.2, "centre_eV": -2.12, "lower_mark_eV": -4.1, "upper_mark_eV": -0.5}}, "shares_within_0.3_eV_of_the_valence_band_top_percent": {"O 2p": 97, "Hf 5d": 1, "the rest": 2}, "shares_within_0.3_eV_of_the_conduction_band_bottom_percent": {"Hf 5d": 97, "O 2p": 2, "the rest": 1}, "shares_of_the_highest_filled_state_percent": {"O 2p": 97, "Hf 5d": 2, "the rest": 1}, "shares_of_the_lowest_empty_state_percent": {"Hf 5d": 99, "the rest": 1}}, "structure": {"cell": {"a": 4.178, "c": 8.976}, "sites": [["Li", "2a", 0, 0, 0], ["Li", "2c", 0, 0.5, 0.25], ["Mg", "2b", 0, 0, 0.5], ["Hf", "2d", 0, 0.5, 0.75], ["O", "4e", 0, 0, 0.2631], ["O", "4f", 0, 0.5, 0.5206]], "relaxed_in": "r²SCAN", "starting_structure": "a calculated one, made by putting other elements into a structure from the Materials Project or the Crystallography Open Database and relaxing it with the learned potential PET-OMat"}, "ground_state": {"method": "r²SCAN", "program": "our DFT code", "energy_above_hull_meV_per_atom": 13, "magnetic_order": "none"}, "run_times": {"this_property": ["Our DFT code, r²SCAN single point with density of states (8 atoms, 7×7×7 k-mesh, 15×15×15 k-mesh for the density of states): 18 s on 16 vCPUs (Intel Xeon)."]}}